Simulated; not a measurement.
{"formula": "BiZn2VO6", "space_group": "P-1", "property": "surface energy and band edges", "of": {"face": "(0 0 1)", "termination": "O (out of VO2), with VO (out of VO2) at 1.53 Å and O at 2.09 Å beneath it as cut"}, "method": {"name": "r²SCAN on a slab, with HSE06 for the band edges that are marked so", "program": "dft", "known_error": "In our tests on ten faces, ionisation energies were on average 0.4 eV off in HSE06 and 0.8 in r²SCAN, and up to 1.1 and 1.7 too low (MgO), and seven faces' affinities 0.3 and 0.4 eV off on average, and up to 0.9 and 1.2; the surface energy is untested."}, "notes": ["The cut isn't flat, but goes round some atoms.", "The cut breaks 10.3 Bi–O (2.68 to 2.72 Å) and 5.2 Zn–O (2.12 Å) bonds per nm², for the two new faces together.", "The slab is bare and stoichiometric. A learned potential (PET-OMat) chose its cut and starting positions, from which r²SCAN relaxed it, with its middle held. A reconstruction may have been missed."], "structure": {"cell": {"a": 5.725, "b": 6.863, "c": 6.897, "alpha": 80.32, "beta": 79.11, "gamma": 80.56}, "sites": [["Bi", "2i", 0.2157, 0.2963, 0.2147], ["Zn", "2i", 0.2762, 0.9082, 0.5885], ["Zn", "2i", 0.2792, 0.3876, 0.6719], ["V", "2i", 0.2284, 0.8052, 0.1148], ["O", "2i", 0.009, 0.3131, 0.8941], ["O", "2i", 0.135, 0.6605, 0.6209], ["O", "2i", 0.1393, 0.9848, 0.279], ["O", "2i", 0.3373, 0.9058, 0.8823], ["O", "2i", 0.3581, 0.1904, 0.494], ["O", "2i", 0.4448, 0.6222, 0.1944]], "relaxed_in": "r²SCAN", "starting_structure": "a calculated one from the Materials Project", "slab": {"atoms": 60, "thickness_A": 20.1, "surface_cell": {"a": 5.73, "b": 6.86, "gamma": 80.6}}}, "values": {"surface_energy_J_per_m2": 0.54, "ionisation_energy_eV": 7.86, "electron_affinity_eV": 4.84, "ionisation_energy_hse06_eV": 8.45, "electron_affinity_hse06_eV": 4.4, "gap_at_face_eV": 3.02, "tensile_surface_stress_averaged_over_directions_N_per_m": 1.1, "outer_atoms_move_out_from_slab_middle_A": {"O": -0.44}}, "ground_state": {"method": "r²SCAN", "program": "dft", "energy_above_hull_meV_per_atom": 3, "magnetic_order": "none"}, "notes_on_the_results": {"notes": ["The values leave out spin–orbit coupling, which takes the crystal's gap from 3.02 to 2.99 eV, and can move both band edges.", "The remaining notes are on the crystal's structure and ground state.", "Without spin–orbit coupling, a wide gap in r²SCAN of an oxide of Bi is typically within about 10% of the measured edge of absorption."]}, "run_times": {"this_property": ["The learned potential PET-OMat, first guess at the structure, which DFT may not use (20 atoms): 8 s on 4 vCPUs (Intel Xeon).", "The learned potential PET-OMat, screening and relaxations of candidate slabs, 4 runs: from 89 s (at most 128 atoms, 1 face) to 9.8 min (at most 128 atoms, 15 faces) on 16 vCPUs (Intel Xeon), summing to 17 min.", "r²SCAN relaxation in a fixed cell, 8 runs (9 k-points, cell with vacuum): from 22 s (40 atoms, 9 steps) to 50 s (60 atoms, 8 steps) on 16 vCPUs (AMD EPYC), summing to 4.3 min.", "r²SCAN single point, 9 runs (cell with vacuum): from 11 s (40 atoms, 6 k-points) to 27 s (60 atoms, 12 k-points) on 16 vCPUs (AMD EPYC), summing to 2.7 min.", "r²SCAN single point, 6 runs: from 19 s (20 atoms, 45 k-points) to 39 s (40 atoms, 6 k-points, cell with vacuum) on 4 vCPUs (AMD EPYC), summing to 3.1 min.", "r²SCAN single point with band energies, 4 runs (60 atoms, cell with vacuum): from 40 s (9 k-points, bands at 20 k-points) to 62 s (12 k-points, bands at 29 k-points) on 16 vCPUs (AMD EPYC), summing to 3.4 min.", "r²SCAN single point with band energies, 2 runs (20 atoms, bands at 1 k-point): 12 s (30 k-points) and 13 s (36 k-points) on 4 vCPUs (AMD EPYC).", "HSE06 single point with band energies (20 atoms, 30 k-points, bands at 5 k-points): 24 s on 16 vCPUs (AMD EPYC).", "HSE06 single point, 4 runs (40 atoms, cell with vacuum): from 6.1 min to 9.1 min (both of those: 6 k-points) on 16 vCPUs (AMD EPYC), summing to 28 min.", "Together these used 15 vCPU-hours.", "These runs were for 4 cuts of its faces together."]}}